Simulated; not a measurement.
{"formula": "Ni(OH)F", "space_group": "R3m", "property": "band gap", "method": {"name": "HSE06, without phonons or spin–orbit coupling", "program": "dft", "known_error": "In our tests on 44 magnetic insulators of 3d metals, HSE06 missed the measured gap, mostly an edge of absorption, by 0.7 eV on average, and was usually too wide."}, "notes": ["Whether the gap is direct is judged in the zone of the magnetic cell, which is twice as large as the crystal's primitive cell and folds its bands.", "Excitations within a partly filled d shell can absorb light far below this gap.", "The remaining notes are on the crystal's structure and ground state.", "r²SCAN+U+rVV10 can choose the wrong magnetic order, or give one to a crystal that really has none."], "caution": "The crystal's structure or ground state is in some doubt; see the notes after the results.", "values": {"band_gap_eV": 5.38, "gap_type": "direct", "least_direct_gap_eV": 5.38, "sizes_of_the_largest_moments_within_atomic_spheres_μB": {"Ni": 1.72}}, "structure": {"cell": {"a": 3.069, "c": 14.166}, "sites": [["Ni", "3a", 0, 0, 0], ["O", "3a", 0, 0, 0.3979], ["H", "3a", 0, 0, 0.4667], ["F", "3a", 0, 0, 0.5876]], "relaxed_in": "r²SCAN+U+rVV10 (U = 2.4 eV on Ni)", "starting_structure": "a calculated one from the Alexandria database"}, "ground_state": {"method": "r²SCAN+U+rVV10", "program": "dft", "energy_above_hull_meV_per_atom": 17, "band_gap_eV": 4.01, "magnetic_order": "antiferromagnetic", "kind_of_order_is_decided_in_this_method": false}, "notes_on_the_results": {"notes": ["The remaining notes are on the crystal's structure and ground state.", "The crystal lies 17 meV per atom above another structure of this formula, one from our own calculations in space group Pmn2_1.", "The magnetic order is undecided, since the lowest states are too close to rank with confidence.", "The gap depends on the order: in r²SCAN+U+rVV10 and on the same k-points, another state, with a net moment of 2.0 μB per formula unit, has a gap that is 0.16 eV narrower."]}, "run_times": {"this_property": ["HSE06 single point with band energies (8 atoms, 100 k-points, bands at 3 k-points, spin-polarised): 30 s on 16 vCPUs (Intel Xeon)."]}}